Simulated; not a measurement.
{"step": "chain-C6* → CCCCC* + C*", "abbreviations": {"chain-C6": "a chain of bare carbon atoms, C6"}, "face": "MnP-type RhSi(011)", "about": "Part of a survey of atoms and small clusters of C, B, Si and P, some with N or O, which a precursor or co-reactant might leave in the thermal atomic layer deposition of RhSi on itself. The slab was cut from the crystal at rev-vdW-DF2's lattice (a = 5.570, b = 3.107, c = 6.393 Å), and is 7.0 Å thick, with its lowest 50% of atoms held and Si outermost. In rev-vdW-DF2 it had the lowest surface energy of 38 endings of 9 low-index faces that aren't polar, each in its smallest cell, at chemical potentials midway between those of the film's equilibria with its two neighbouring solids. In rev-vdW-DF2's tests of this slab with Cl, CO and an adatom, a finer k-mesh than the energies' moved an energy of adsorption by up to 0.02 eV (1.2%), and more held layers by 0.05 eV (3.8%), where the percentages are of those energies' mean size. The film is taken to be this form of the crystal, though it may grow in another, or be amorphous.", "method": "Plane-wave PAW DFT in our DFT code. rev-vdW-DF2 made the structures and vibrations, from starts that learned potentials proposed, and r²SCAN+rVV10, optB88-vdW and RPBE are single points on those structures. optB88-vdW is close kin to rev-vdW-DF2, so their agreement shows little, and RPBE has no dispersion, so it binds large fragments too weakly. A star marks what is adsorbed. Each fragment is alone in its cell on a clean face, where a film that grows is crowded and rough. Energies are electronic, with no zero-point energy unless they say so. The slab is Rh48Si48, with its lowest 48 atoms held, in a cell of 1.58 nm² by 22.5 Å, with a dipole correction. Its k-mesh is 2×2 shifted for structures and 2×2 shifted for energies, which are extrapolated from a Gaussian smearing of 0.2 eV. Each energy had a search for lower electronic states. rev-vdW-DF2's also tested for a magnet, and the other methods have spin only where it found one. Wavenumbers are with the slab held still, so by the reduced mass the stretch of a bond to one of its atoms is too low, by up to about half where that atom is much the lighter. Reactants and products are each at their lowest found, and apart, from runs that aren't among those timed here. Atoms count as bonded within 1.22 times the sum of their covalent radii plus 0.1 Å, and hollows of different stacking aren't told apart.", "search": "The learned potential PET-MAD began 18 scans and 40 guesses with the bonds half made, and refined the lowest, which it also tried at 24 other places. Another learned potential climbed from 32 copies of the lowest tops. DFT tried 2 of the lowest paths, and a lower one may exist. Moves between sites and conformers are taken to be faster than the step. One calculator jumped between all these structures, which is the likely cause of any warning on its trajectory's energy.", "known_errors": ["Against 15 barriers of small molecules on Ru, Rh, Ir and NiAl, derived from measurements (three are those of functionals that match molecular beams, one of them RPBE), the mean absolute error was 0.41 eV (46% of the mean size) in rev-vdW-DF2, 0.50 (55%) in r²SCAN+rVV10, 0.35 (39%) in optB88-vdW and 0.16 (18%) in RPBE. On average rev-vdW-DF2 put the 7 from the gas 0.56 eV (77%) too low, the 5 splittings on the surface 0.29 eV (31%) too low and the 3 recombinations 0.28 eV (22%) too high. In rev-vdW-DF2, 29 differences between them of over 0.2 eV (0.87 on average) were 58% off, and 86% had the right sign. So rev-vdW-DF2 missed our pass mark (0.2 eV and 25%, with differences under 50% off and 85% right in sign). RPBE met it. Trends between faces are barely tested. No measured case had a halogen, a precursor or a large ligand, or was on Mo or a silicide.", "No measured case had B, Si, P, a bare cluster or a C–C scission, and the error in an energy of formation grows with each atom.", "A random 162 steps were searched again on PET-MAD alone, about three times as hard and from another seed. In rev-vdW-DF2 its top was over 0.1 eV lower (about 14% of a typical barrier) in 24, and that much higher in 11. Only 10 of the lower ones were converged saddles that lead to the products, and those were at most 0.5 eV lower.", "As a test of the program alone, VASP made r²SCAN+rVV10 single points on the same structures for 1099 steps of smaller fragments without spin. Its barriers differed from our DFT code's by a mean 0.004 eV (0.6% of their mean size), and by at most 0.03."], "outcome": "The top is a saddle that was converged on DFT's forces, with a negative curvature along its mode. DFT relaxations from its two sides gave the structures before and after it. Those could stop at 0.05 eV/Å, so either may be a shelf and no true minimum.", "top_above_the_reactants_eV": {"rev-vdW-DF2": 2.15, "r²SCAN+rVV10": 2.32, "optB88-vdW": 2.11, "RPBE": 2.14, "range": "0.21 eV, 10% of their mean size (0.21 eV without RPBE)"}, "reaction_energy_eV": {"rev-vdW-DF2": 1.02, "r²SCAN+rVV10": 0.98, "optB88-vdW": 1.06, "RPBE": 1.21, "range": "0.23 eV, 22% of their mean size (0.08 eV without RPBE)", "signs": "agree"}, "rates": {"about": "By transition-state theory, at kT/h over the highest in free energy of the top and the two sides, with no tunnelling, diffusion or count of equivalent paths. Where two fragments meet, a constant is per site, and is to be multiplied by both coverages. The adsorbate's atoms vibrate harmonically on a rigid slab, with imaginary modes and those under 50 cm⁻¹ raised to that, which understates the entropy of what is loosely bound.", "°C": [200, 300, 400], "forward": {"rev-vdW-DF2_zero_point_change_to_the_top_eV": -0.07, "rev-vdW-DF2_prefactor_over_the_top_at_300_°C_per_s": "7.9e+12", "log10_rate_constant_per_s": {"rev-vdW-DF2": [-9.3, -5.4, -2.6], "r²SCAN+rVV10": [-11.0, -6.8, -3.8], "optB88-vdW": [-8.8, -5.0, -2.3], "RPBE": [-9.2, -5.3, -2.5], "range": [2.2, 1.8, 1.5], "range_without_RPBE": [2.2, 1.8, 1.5]}}, "backward": {"rev-vdW-DF2_zero_point_change_to_the_top_eV": -0.02, "rev-vdW-DF2_prefactor_over_the_top_at_300_°C_per_s": "1.6e+13", "log10_rate_constant_per_s": {"rev-vdW-DF2": [1.4, 3.5, 5.0], "r²SCAN+rVV10": [-0.8, 1.7, 3.4], "optB88-vdW": [2.2, 4.1, 5.5], "RPBE": [3.4, 5.2, 6.4], "range": [4.2, 3.5, 3.0], "range_without_RPBE": [3.0, 2.4, 2.1]}}}, "in_rev-vdW-DF2": {"apart": {"chain-C6*": "C to 2 Rh and 1 Si; C to 1 Rh and 1 Si; C to 1 Si", "C*": "C to 2 Rh and 2 Si", "CCCCC*": "C to 1 Rh and 1 Si (×2); C to 1 Rh (×2); C to 1 Si"}, "along_the_path": {"before": {"eV_against_the_top_on_the_structures_mesh": -2.02, "parting_C5–C6_Å": 1.42, "bonded": "C to 1 Si; C to 1 Rh and 1 Si; C to 2 Rh and 1 Si"}, "top": {"eV_against_the_top_on_the_structures_mesh": 0.0, "parting_C5–C6_Å": 2.31, "bonded": "C to 1 Rh and 1 Si; C to 1 Si; C to 2 Rh and 2 Si"}, "after": {"eV_against_the_top_on_the_structures_mesh": -0.69, "parting_C5–C6_Å": 3.24, "bonded": "C to 1 Rh and 1 Si (×2); C to 2 Rh and 2 Si"}}, "at_the_top": {"bonds_to_the_slab_Å": {"C1–Si(s)": [1.79], "C1–Rh(s)": [2.22], "C5–Si(s)": [1.82], "C6–Si(s)": [1.85, 1.95], "C6–Rh(s)": [2.07, 2.07]}, "own_bonds_Å": {"C1–C2": 1.29, "C2–C3": 1.29, "C3–C4": 1.29, "C4–C5": 1.28}, "bader_charge_e": -3.06, "bader_charges_e": {"C1": -0.76, "C2": -0.16, "C3": 0.04, "C4": -0.15, "C5": -0.57, "C6": -1.46}, "work_function_eV": {"clean": 4.84, "with_it": 5.06}, "d_band_centre_of_the_bonded_atoms_when_clean_eV": -2.06, "largest_move_of_a_slab_atom_Å": 0.56, "wavenumbers_cm-1": "155i 106 152 239 251 323 350 357 400 414 431 482 521 675 1025 1496 1842 1922", "structure_Å": "C1 0.00 0.00 1.35; C2 0.29 -0.92 2.20; C3 0.73 -1.94 2.86; C4 1.28 -3.10 2.73; C5 1.89 -4.11 2.22; C6 3.25 -3.02 0.71; Rh(s) -0.35 -1.11 -0.54; Si(s) -0.18 1.32 0.16; Si(s) 2.11 -4.59 0.48; Rh(s) 2.30 -2.14 -0.90; Rh(s) 4.28 -4.11 -0.71; Si(s) 4.51 -1.74 0.27"}}, "run_times": ["a search for a fragment's poses with the learned potential PET-MAD (102 atoms): 530 s on 16 vCPUs (AMD EPYC).", "a search for a step's saddles with the learned potential PET-MAD (102 atoms): 610 s on 16 vCPUs (AMD EPYC).", "rev-vdW-DF2 search for a saddle and its ends in our DFT code, with the learned potential PET-MAD choosing the steps (102 atoms): 966 s on 16 vCPUs (AMD EPYC).", "rev-vdW-DF2 relaxation of a slab in our DFT code (96 atoms): 34 s on 16 vCPUs (AMD EPYC).", "rev-vdW-DF2 single point on a slab in our DFT code, with a search for lower electronic states, 3 runs (96 to 102 atoms): 20 to 295 s each on 16 vCPUs (AMD EPYC).", "r²SCAN+rVV10 single point on a slab in our DFT code, with a search for lower electronic states, 2 runs (96 to 102 atoms): 98 to 189 s each on 16 vCPUs (AMD EPYC).", "optB88-vdW single point on a slab in our DFT code, with a search for lower electronic states, 2 runs (96 to 102 atoms): 34 to 59 s each on 16 vCPUs (AMD EPYC, Intel Xeon).", "RPBE single point on a slab in our DFT code, with a search for lower electronic states, 2 runs (96 to 102 atoms): 19 to 45 s each on 16 vCPUs (AMD EPYC).", "searches for saddles and their ends with a learned potential, and not DFT (102 atoms): 17 s on one shared H100.", "rev-vdW-DF2 force constants of an adsorbate by finite differences in our DFT code (102 atoms): 1,039 s on 16 vCPUs (AMD EPYC)."]}